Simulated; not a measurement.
{"title": "SiCl₂(g) + H* → SiHCl₂*, at a surface Si atom on H-covered Si₀.₇₅Ge₀.₂₅(001)-2×1, strained to the lattice of Si (−1.0%)", "sort": "insertion in a surface bond", "process": "epitaxy on Si₀.₇₅Ge₀.₂₅ from the vapour, or its doping, pretreatment or contamination", "equation": "SiCl₂(g) + H* → SiHCl₂*", "surface": "H-covered Si₀.₇₅Ge₀.₂₅(001)-2×1, strained to the lattice of Si (−1.0%): rows of dimers, eight to a cell. Each dangling bond bears H. The site is a surface Si atom. In the equation, * marks a group on the surface.", "molecules": ["dichlorosilylene"], "series": [{"series": "insertion in a surface bond, as the crystal changes (reaction: SiCl₂(g) + H* → SiHCl₂*; face: (001)-2×1; cover of the other sites: H; strain: that of growth on Si; at a surface Si atom)", "what_changes": "the crystal", "here": "Si₀.₇₅Ge₀.₂₅"}, {"series": "insertion in a surface bond, as the reaction changes (crystal: Si₀.₇₅Ge₀.₂₅; face: (001)-2×1; cover of the other sites: H; strain: that of growth on Si; at a surface Si atom)", "what_changes": "the reaction", "here": "SiCl₂(g) + H* → SiHCl₂*"}], "method": {"slab": "The slab has 7 atomic layers, and was built, before its strain, at the weighted mean of the r²SCAN+rVV10 lattice constants of Si and Ge. Its atoms are in one fixed random arrangement, apart from the site's, and other arrangements would give other values. Its lowest two layers are held, as is the underside's ending of H. The top's reconstruction and cover were chosen, and weren't tested against others. For this record DFT relaxed all but the 64 held atoms of the slab's 160 (Ge₂₇Si₈₅H₄₈), in a periodic cell of 15.37 by 15.37 Å at 90° (2.36 nm²) that is 25 Å high.", "dft": "Plane-wave PAW DFT in our DFT code, with a cutoff of 510 eV (around which the plane waves fade out), the single k-point (0.25, 0.25), Gaussian smearing of 0.02 eV and a dipole correction. Each gas is one molecule in a box, at the same cutoff. Structures were converged on r²SCAN+rVV10's own forces, to 0.03 eV/Å unless a doubt says otherwise, by our optimiser, in which a learned potential only chooses the next point. Each energy is then a single point with a search for lower electronic states, magnetic ones included. The values in HSE06-D3(BJ), rev-vdW-DF2, RPBE and ωB97M-V are such single points on r²SCAN+rVV10's structures, and not those methods' own minima or saddles. RPBE has no dispersion term, so can put a state that dispersion binds, as it does a large adsorbed molecule, far too high.", "search": "Paths were searched with the potential PET-MAD (PET-MAD-S 1.6, learned from r²SCAN without spin), with D3(BJ) added. From 1 choice of reacting atoms it relaxed 147 poses with the bonds half made, tried to climb from 24 of them to saddles, and drove the bonds from 10 other starts, and found 28 paths, repeats included. 3 of the lowest paths were then tried in DFT. The record gives one that runs downhill from the gas if there is one, and otherwise the lowest, preferring those without side reactions. Each saddle has a negative curvature in DFT, and was followed down on both sides. A lower path, or another reaction altogether, may exist. Any barrier between the gas and the path's start wasn't searched for in DFT.", "zero_point_terms": "They are harmonic, from the vibrations of 9 atoms at and around the reacting bonds, with all the others held. Each is for r²SCAN+rVV10's own states, and needn't suit a method whose value is between others.", "warnings": "The optimiser's points go through the program's interface for dynamics, which can warn of a trajectory's energy whenever the search jumps to an unrelated structure. A real change of electronic state at a given structure shows against its single point, and is then listed as a doubt."}, "known_errors": ["This sort of step hasn't been checked against measurements. Where 17 of our saddles' energies from the gas were set against experiments, mostly for small molecules on silicon and metals, r²SCAN+rVV10 was off by 0.38 eV on average (70% of their mean size), and too low in 16. On the same structures the error was 0.30 eV (55%) in rev-vdW-DF2, 0.28 eV (51%) in RPBE.", "In 94 random steps of this kind, a second search with two to four times the tries found a path more than 0.1 eV lower, or one with no barrier, in 6, where barriers averaged 1.0 eV. Six slower ones hadn't ended, and neither search can find a mechanism that wasn't among its routes.", "On our structures, mostly of non-metals, VASP's single points repeated 133 of r²SCAN+rVV10's barriers to 0.008 eV on average (1% of their mean size), and 159 reaction energies to 0.012 eV (1%). A finer k-mesh moved such values by under 0.01 eV on average (under 1%), and by 0.17 eV at most.", "Energies are electronic ones, extrapolated to no smearing, with no zero-point, thermal or entropy terms and no spin–orbit coupling. They hold for this slab and coverage, and the slab's size wasn't varied for this case."], "reacting_bonds": {"site_and_mechanism": "the Si atom enters the Si–H bond", "bonds_to_form": ["Si161–Si11", "Si161–H159"], "bonds_to_break": ["Si11–H159"]}, "outcome": "One saddle was found on the path.", "values": [{"quantity": "barrier", "definition": "The energy of the saddle less that of the path's start.", "eV": {"r²SCAN+rVV10": 0.57, "HSE06-D3(BJ)": 0.76, "rev-vdW-DF2": 0.66, "RPBE": 0.44, "ωB97M-V": 0.84}, "agreement": "The slab's 4 methods with dispersion span 0.27 eV, or 47% of r²SCAN+rVV10's value.", "zero_point_term_to_add_eV": {"r²SCAN+rVV10": -0.02}}, {"quantity": "saddle's energy from the gas", "definition": "The energy of the saddle less that of the reactants apart. It's negative where the saddle lies below the gas's level.", "eV": {"r²SCAN+rVV10": -0.07, "HSE06-D3(BJ)": -0.18, "rev-vdW-DF2": 0.1, "RPBE": 0.73, "ωB97M-V": 0.28}, "agreement": "The slab's 4 methods with dispersion disagree on the sign, and span 0.46 eV. RPBE, without dispersion, has the opposite sign to r²SCAN+rVV10.", "zero_point_term_to_add_eV": {"r²SCAN+rVV10": 0.0}}, {"quantity": "reverse barrier", "definition": "The energy of the saddle less that of the path's end.", "eV": {"r²SCAN+rVV10": 1.96, "HSE06-D3(BJ)": 1.99, "rev-vdW-DF2": 1.82, "RPBE": 1.9, "ωB97M-V": 2.07}, "agreement": "The slab's 4 methods with dispersion span 0.25 eV, or 13% of r²SCAN+rVV10's value.", "zero_point_term_to_add_eV": {"r²SCAN+rVV10": -0.07}}, {"quantity": "largest rise", "definition": "Each method's own largest rise from one state to a later one, between the reactants and the products, among the states that it calculated. In r²SCAN+rVV10 it's from the path's start to the saddle.", "eV": {"r²SCAN+rVV10": 0.57, "HSE06-D3(BJ)": 0.76, "rev-vdW-DF2": 0.66, "RPBE": 0.73, "ωB97M-V": 0.84}, "agreement": "The slab's 4 methods with dispersion span 0.27 eV, or 47% of r²SCAN+rVV10's value.", "zero_point_term_to_add_eV": {"r²SCAN+rVV10": -0.02}}, {"quantity": "adsorption energy", "definition": "The energy of the path's start less that of the reactants apart. It's negative where the gas binds, before it reacts. Only places near the reacting sites were searched.", "eV": {"r²SCAN+rVV10": -0.64, "HSE06-D3(BJ)": -0.94, "rev-vdW-DF2": -0.55, "RPBE": 0.29, "ωB97M-V": -0.56}, "agreement": "The slab's 4 methods with dispersion agree on the sign, and span 0.39 eV, or 61% of r²SCAN+rVV10's value. RPBE, without dispersion, has the opposite sign to r²SCAN+rVV10.", "zero_point_term_to_add_eV": {"r²SCAN+rVV10": 0.01}}, {"quantity": "reaction energy", "definition": "The energy of the path's end less that of the reactants apart. It's negative where the step releases energy. The product is the minimum in which this path ends, and may not be the lowest.", "eV": {"r²SCAN+rVV10": -2.02, "HSE06-D3(BJ)": -2.17, "rev-vdW-DF2": -1.72, "RPBE": -1.18, "ωB97M-V": -1.79}, "agreement": "The slab's 4 methods with dispersion agree on the sign, and span 0.45 eV, or 22% of r²SCAN+rVV10's value. RPBE, without dispersion, has the same sign as r²SCAN+rVV10.", "zero_point_term_to_add_eV": {"r²SCAN+rVV10": 0.07}}], "rate_constants": {"about": "log₁₀ of rates in s⁻¹ over one saddle at one site, by harmonic transition-state theory. Each takes its method's energies, and r²SCAN+rVV10's quantum vibrations of the atoms that the zero-point terms cover, with those under 50 cm⁻¹ raised to that. The spread is that of the methods with dispersion. It isn't the whole error, since tunnelling, other paths, anharmonic motion and the other atoms' entropy are left out. None is given where a barrier is too low for the theory, or from a molecule that the method binds by under 3kT. They haven't been checked against measurements, and aren't rates of growth or etching.", "tables": [{"of": "From the gas over the saddle. It's for a free site and an ideal gas at 1 Torr, and holds while adsorbed molecules mostly desorb again. None is given where they would mostly fill the site.", "rates": [{"celsius": 400, "log10_per_second": {"r²SCAN+rVV10": 1.3, "HSE06-D3(BJ)": 2.2, "rev-vdW-DF2": 0.0, "RPBE": -4.6, "ωB97M-V": -1.3}, "spread_in_decades": 3.5}, {"celsius": 600, "log10_per_second": {"r²SCAN+rVV10": 1.4, "HSE06-D3(BJ)": 2.0, "rev-vdW-DF2": 0.4, "RPBE": -3.2, "ωB97M-V": -0.6}, "spread_in_decades": 2.6}, {"celsius": 800, "log10_per_second": {"r²SCAN+rVV10": 1.5, "HSE06-D3(BJ)": 2.0, "rev-vdW-DF2": 0.7, "RPBE": -2.2, "ωB97M-V": -0.2}, "spread_in_decades": 2.2}, {"celsius": 1000, "log10_per_second": {"r²SCAN+rVV10": 1.6, "HSE06-D3(BJ)": 2.0, "rev-vdW-DF2": 0.9, "RPBE": -1.6, "ωB97M-V": 0.2}, "spread_in_decades": 1.8}]}, {"of": "From the path's start over the saddle. The molecule can desorb instead, so this doesn't rank gases by how readily they react.", "rates": [{"celsius": 400, "log10_per_second": {"r²SCAN+rVV10": 8.1, "HSE06-D3(BJ)": 6.6, "rev-vdW-DF2": 7.4, "RPBE": null, "ωB97M-V": 6.1}, "spread_in_decades": 2.0}, {"celsius": 600, "log10_per_second": {"r²SCAN+rVV10": 9.0, "HSE06-D3(BJ)": 7.9, "rev-vdW-DF2": 8.5, "RPBE": null, "ωB97M-V": 7.5}, "spread_in_decades": 1.5}, {"celsius": 800, "log10_per_second": {"r²SCAN+rVV10": 9.6, "HSE06-D3(BJ)": 8.7, "rev-vdW-DF2": 9.2, "RPBE": null, "ωB97M-V": 8.3}, "spread_in_decades": 1.3}, {"celsius": 1000, "log10_per_second": {"r²SCAN+rVV10": 10.0, "HSE06-D3(BJ)": 9.3, "rev-vdW-DF2": 9.7, "RPBE": null, "ωB97M-V": 9.0}, "spread_in_decades": 1.0}]}, {"of": "Backwards from the path's end over the saddle.", "rates": [{"celsius": 400, "log10_per_second": {"r²SCAN+rVV10": -1.3, "HSE06-D3(BJ)": -1.5, "rev-vdW-DF2": -0.3, "RPBE": -0.9, "ωB97M-V": -2.1}, "spread_in_decades": 1.8}, {"celsius": 600, "log10_per_second": {"r²SCAN+rVV10": 2.0, "HSE06-D3(BJ)": 1.8, "rev-vdW-DF2": 2.8, "RPBE": 2.3, "ωB97M-V": 1.3}, "spread_in_decades": 1.5}, {"celsius": 800, "log10_per_second": {"r²SCAN+rVV10": 4.1, "HSE06-D3(BJ)": 3.9, "rev-vdW-DF2": 4.7, "RPBE": 4.3, "ωB97M-V": 3.5}, "spread_in_decades": 1.2}, {"celsius": 1000, "log10_per_second": {"r²SCAN+rVV10": 5.5, "HSE06-D3(BJ)": 5.4, "rev-vdW-DF2": 6.0, "RPBE": 5.7, "ωB97M-V": 5.0}, "spread_in_decades": 1.0}]}]}, "states": {"about": "All of these are r²SCAN+rVV10's, unless a key names another method. An atom's number is its place in the cell, and a bonded neighbour is any atom within about 1.3 times the sum of the covalent radii, which at a saddle can be a mere contact. Energies count from the surface before the step, with any arriving gas far away. An imaginary wavenumber is from DFT's curvature along a direction that the optimiser's model gave, so its size is a lower limit. Stiff vibrations are the harmonic ones above 1300 cm⁻¹, of the atoms around the reacting bonds alone. Bader's charges are left out where their basins were doubtful, and on a slab with covalent bonds between like atoms, where their signs can mislead. Löwdin's are on another scale, and are too positive by the electrons that their orbitals miss, as their mean shows. A slab's gap and edges are those of the whole thin slab at its k-points, surface states and underside included, so they aren't the material's own. Those points omit Γ, so they can overstate even the slab's gap, and serve only to compare states. Where a molecule has no bound empty level, its LUMO is a state of its box. The dipole is the whole cell's, and is positive where its positive end is on top.", "in_order": [{"state": "the surface before the step", "is": "a minimum", "lengths_Å": {"Si11–H159": 1.49}, "stiff_vibrations_per_cm": [2156, 2163], "bonded_neighbours_Å": {"Si11": "H159 1.49, Si27 2.34, Si12 2.40, Ge23 2.38", "H159": "Si11 1.49"}, "loewdin_charges_e": {"Si11": 0.17, "H159": -0.04, "mean of all atoms": 0.04}, "gap_eV": {"r²SCAN+rVV10": 1.97, "HSE06-D3(BJ)": 2.42}, "band_edges_from_the_vacuum_eV": {"r²SCAN+rVV10": {"highest_filled": -5.23, "lowest_empty": -3.26}, "HSE06-D3(BJ)": {"highest_filled": -5.46, "lowest_empty": -3.04}}, "dipole_e_Å": 0.23}, {"state": "the arriving gas", "is": "a molecule of SiCl₂", "bonded_neighbours_Å": {"Si161": "Cl162 2.08, Cl163 2.08"}, "loewdin_charges_e": {"Si161": 0.6, "mean of all atoms": 0.06}, "homo_lumo_gap_eV": {"r²SCAN+rVV10": 3.3, "HSE06-D3(BJ)": 4.12}}, {"state": "the path's start", "is": "a minimum", "energy_eV": -0.64, "lengths_Å": {"Si161–Si11": 2.91, "Si161–H159": 2.31, "Si11–H159": 1.51}, "stiff_vibrations_per_cm": [2062, 2161], "bonded_neighbours_Å": {"Si11": "H159 1.51, Si27 2.34, Si12 2.42, Si161 2.91, Ge23 2.38", "H159": "Si11 1.51", "Si161": "Cl162 2.10, Cl163 2.10, Si11 2.91, Si10 2.92"}, "loewdin_charges_e": {"Si11": 0.17, "H159": -0.03, "Si161": 0.54, "mean of all atoms": 0.04}, "gap_eV": {"r²SCAN+rVV10": 1.91, "HSE06-D3(BJ)": 2.36}, "dipole_e_Å": -0.04, "other_bonds_since_the_reactants": "Si10–Si161 formed"}, {"state": "the saddle", "is": "a saddle", "energy_eV": -0.07, "lengths_Å": {"Si161–Si11": 2.34, "Si161–H159": 1.67, "Si11–H159": 1.83}, "angles_deg": {"H159–Si11–Si161": 45, "Si11–H159–Si161": 84}, "imaginary_wavenumber_per_cm": 340, "stiff_vibrations_per_cm": [1503, 2158], "bonded_neighbours_Å": {"Si11": "H159 1.83, Si27 2.33, Si161 2.34, Si12 2.45, Ge23 2.39", "H159": "Si161 1.67, Si11 1.83", "Si161": "H159 1.67, Cl163 2.07, Cl162 2.07, Si11 2.34"}, "loewdin_charges_e": {"Si11": 0.2, "H159": -0.03, "Si161": 0.55, "mean of all atoms": 0.04}, "gap_eV": {"r²SCAN+rVV10": 1.69, "HSE06-D3(BJ)": 2.15}, "dipole_e_Å": -0.03}, {"state": "the path's end", "is": "a minimum", "energy_eV": -2.02, "lengths_Å": {"Si161–Si11": 2.33, "Si161–H159": 1.48, "Si11–H159": 3.19}, "stiff_vibrations_per_cm": [2152, 2215], "bonded_neighbours_Å": {"Si11": "Si161 2.33, Si27 2.34, Si12 2.40, Ge23 2.39", "H159": "Si161 1.48", "Si161": "H159 1.48, Cl163 2.06, Cl162 2.06, Si11 2.33"}, "loewdin_charges_e": {"Si11": 0.0, "H159": -0.08, "Si161": 0.8, "mean of all atoms": 0.04}, "gap_eV": {"r²SCAN+rVV10": 1.96, "HSE06-D3(BJ)": 2.41}, "dipole_e_Å": 0.06}]}, "structures": {"about": "Positions in Å of the reacting groups and the atoms that hold them, with the vacuum along +z. The slab is periodic in its plane, so two bonded atoms may be printed a cell apart. The minima and saddles are r²SCAN+rVV10's.", "the path's start": "Si10 3.07 7.68 15.10; Si11 8.47 7.74 15.14; Si12 10.88 7.70 15.13; Ge23 7.81 5.77 13.96; Si27 7.84 9.63 13.93; H159 8.05 7.76 16.59; Si161 5.77 7.72 16.23; Cl162 5.73 9.34 17.57; Cl163 5.78 6.05 17.50", "the saddle": "Si10 3.11 7.67 15.15; Si11 8.35 7.74 15.11; Si12 10.80 7.69 15.16; Ge23 7.80 5.76 13.90; Si27 7.81 9.66 13.90; H159 8.38 8.31 16.85; Si161 6.78 7.84 16.85; Cl162 6.03 9.62 17.59; Cl163 6.94 6.51 18.43", "the path's end": "Si10 3.08 7.66 15.15; Si11 8.47 7.75 15.15; Si12 10.87 7.70 15.12; Ge23 7.79 5.78 13.98; Si27 7.85 9.63 13.90; H159 8.76 9.04 18.05; Si161 7.82 8.13 17.35; Cl162 5.98 9.05 17.41; Cl163 7.74 6.40 18.46"}, "run_times": ["relaxations with the learned potential PET-MAD and D3(BJ) (160 atoms): 39 s on 8 vCPUs (AMD EPYC).", "search for the step's paths with the learned potential PET-MAD and D3(BJ) (163 atoms): 1,910 s on 16 vCPUs (Intel Xeon).", "r²SCAN+rVV10 relaxation in our DFT code, with the learned potential PET-MAD choosing the steps, 4 runs (160 to 163 atoms): 54 to 220 s each on 16 vCPUs (AMD EPYC, Intel Xeon).", "r²SCAN+rVV10 single point in our DFT code, with a search for lower electronic states, 7 runs (160 to 163 atoms): 99 to 241 s each on 16 vCPUs (AMD EPYC).", "r²SCAN+rVV10 relaxation of a molecule in our DFT code, with the learned potential PET-MAD choosing the steps (3 atoms): 15 s on 8 vCPUs (AMD EPYC).", "r²SCAN+rVV10 single point of a molecule in our DFT code, with a search for lower electronic states (3 atoms): 24 s on 8 vCPUs (AMD EPYC).", "r²SCAN+rVV10 search for saddles and their ends in our DFT code, with the learned potential PET-MAD choosing the steps (163 atoms): 953 s on 16 vCPUs (AMD EPYC).", "rev-vdW-DF2 single point of a molecule in our DFT code, with a search for lower electronic states (3 atoms): 11 s on 8 vCPUs (AMD EPYC).", "RPBE single point of a molecule in our DFT code, with a search for lower electronic states (3 atoms): 6 s on 8 vCPUs (AMD EPYC).", "HSE06-D3(BJ) single point of a molecule in our DFT code, with a search for lower electronic states (3 atoms): 16 s on 8 vCPUs (AMD EPYC).", "ωB97M-V single point of a molecule in our DFT code, with a search for lower electronic states (3 atoms): 31 s on 8 vCPUs (AMD EPYC).", "rev-vdW-DF2 single point in our DFT code, with a search for lower electronic states (160 atoms): 69 s on 16 vCPUs (AMD EPYC).", "RPBE single point in our DFT code, with a search for lower electronic states (160 atoms): 71 s on 16 vCPUs (AMD EPYC).", "HSE06-D3(BJ) single point in our DFT code, with a search for lower electronic states (160 atoms): 24 s on one H200.", "ωB97M-V single point in our DFT code, with a search for lower electronic states (160 atoms): 76 s on one H200.", "rev-vdW-DF2 single points on 3 structures in our DFT code, with a search for lower electronic states (163 atoms): 237 s on 16 vCPUs (AMD EPYC).", "RPBE single points on 3 structures in our DFT code, with a search for lower electronic states (163 atoms): 183 s on 16 vCPUs (AMD EPYC).", "HSE06-D3(BJ) single points on 3 structures in our DFT code, with a search for lower electronic states (163 atoms): 70 s on one H200.", "ωB97M-V single points on 3 structures in our DFT code, with a search for lower electronic states (163 atoms): 253 s on one H200.", "r²SCAN+rVV10 force constants by finite differences in our DFT code, 4 runs (160 to 163 atoms): 493 to 1,320 s each on 16 vCPUs (AMD EPYC, Intel Xeon).", "r²SCAN+rVV10 force constants by finite differences in our DFT code (3 atoms): 42 s on 8 vCPUs (AMD EPYC)."]}